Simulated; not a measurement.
{"formula": "BaPdSn3", "space_group": "I4mm", "property": "surface energy and work function", "of": {"face": "(1 0 1)", "terminations": ["half a plane of Ba, with Sn at 1.13 Å and Pd at 1.58 Å beneath it as cut", "half a plane of Ba, with Sn at 1.13 Å and Sn at 1.86 Å beneath it as cut"]}, "method": {"name": "r²SCAN on a slab", "program": "dft", "known_error": "In our r²SCAN tests, work functions were 0.2 eV too low on average and up to 0.7 (37 faces of 16 crystals), and five elements' mean surface energies within 21% of measurement; compounds' are untested."}, "notes": ["The surface stress is rough: in our test on one face of a metal, it went from 0.8 to 1.9 N/m with the mesh and the thickness.", "The cut leaves half of one plane on each side, and a face that ends in a whole plane can have very different values.", "The cut breaks 19.8 Ba–Sn (3.63 to 3.74 Å), 9.9 Sn–Sn (3.07 to 3.49 Å), 8.3 Ba–Pd (3.87 to 3.93 Å) and 3.3 Pd–Sn (2.71 Å) bonds per nm², for the two new faces together.", "The slab's two sides differ, so its energy and stress are their means, and any pair of numbers is in the order of the terminations.", "The slab is bare and stoichiometric. A learned potential (PET-OMat) chose its cut and starting positions, from which r²SCAN relaxed it, with its middle held. A reconstruction may have been missed, and no other thickness was tried.", "The values leave out spin–orbit coupling."], "structure": {"cell": {"a": 4.934, "c": 11.221}, "sites": [["Ba", "2a", 0, 0, 0], ["Pd", "2a", 0, 0, 0.3501], ["Sn", "2a", 0, 0, 0.5879], ["Sn", "4b", 0, 0.5, 0.2503]], "relaxed_in": "r²SCAN", "starting_structure": "a calculated one from the Materials Project", "slab": {"atoms": 30, "thickness_A": 13.5, "surface_cell": {"a": 6.61, "b": 9.61, "gamma": 107.7}}}, "values": {"mean_surface_energy_J_per_m2": 0.71, "work_function_eV": [2.77, 2.8], "mean_tensile_surface_stress_averaged_over_directions_N_per_m": 1.1, "outer_atoms_move_out_from_slab_middle_A": [{"Ba": -0.25}, {"Ba": -0.31}]}, "ground_state": {"method": "r²SCAN", "program": "dft", "energy_above_hull_meV_per_atom": 0, "magnetic_order": "none"}, "notes_on_the_results": {"notes": ["Another cut of this face gives 0.77 J/m², as the mean of its two sides."]}, "run_times": {"this_property": ["The learned potential PET-OMat, first guess at the structure, which DFT may not use (5 atoms): 9 s on 4 vCPUs (AMD EPYC).", "The learned potential PET-OMat, screening and relaxations of candidate slabs, 3 runs (at most 112 atoms): from 28 s (1 face) to 2.3 min (12 faces) on 16 vCPUs (AMD EPYC), summing to 3.2 min.", "r²SCAN relaxation in a fixed cell, 5 runs (cell with vacuum): from 40 s (15 atoms, 64 k-points, 4 steps) to 12 min (30 atoms, 24 k-points, 4 steps) on 16 vCPUs (AMD EPYC), summing to 23 min.", "r²SCAN single point, 6 runs: from 58 s (10 atoms, 768 k-points) to 3.9 min (30 atoms, 64 k-points, cell with vacuum) on 16 vCPUs (AMD EPYC), summing to 11 min.", "r²SCAN single point, 4 runs: from 1.9 min (15 atoms, 121 k-points, cell with vacuum) to 4.1 min (5 atoms, 1,584 k-points) on 4 vCPUs (AMD EPYC), summing to 11 min.", "Together these used 11 vCPU-hours.", "These runs were for 5 cuts of its faces together."]}}